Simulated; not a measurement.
{"formula": "Zr4AuAs", "space_group": "P4/mcc", "property": "Mössbauer parameters", "of": {"nucleus": "197Au"}, "method": {"name": "r²SCAN", "program": "dft", "known_error": "Those of linear gold(I) were 11 to 38% too small, and those of square-planar gold(III) up to 1.9 mm/s off, most of all where the measured one is near zero."}, "notes": ["Spin–orbit coupling is left out, which can move the gradients at and beside Au. In our tests it moved some heavy elements' by next to nothing, and Bi's in Bi₂Se₃ by over half.", "The line was fitted to shifts from −1.47 to +2.45 mm/s, so one outside that range may be further off."], "structure": {"cell": {"a": 6.661, "c": 5.545}, "sites": [["Zr", "8m", 0.1584, 0.3495, 0], ["Au", "2a", 0, 0, 0.25], ["As", "2c", 0.5, 0.5, 0.25]], "relaxed_in": "r²SCAN", "starting_structure": "a calculated one from the Alexandria database"}, "values": {"sites": {"Au": {"isomer_shift_mm_per_s": null, "quadrupole_splitting_mm_per_s": 1.23, "Vzz_1e21_V_per_m2": 11.6, "asymmetry": 0, "Vzz_axis": "along c (towards a neighbouring Au)"}}}, "ground_state": {"method": "r²SCAN", "program": "dft", "energy_above_hull_meV_per_atom": 61, "magnetic_order": "none"}, "notes_on_the_results": {"notes": ["The parameters are for atoms at rest. Velocities are for the γ ray of 77.3 keV. The splitting has the sign of eQVzz, for the ground level's tabulated quadrupole moment Q of +547 mb (Stone, IAEA, INDC(NDS)-0833, 2021).", "At Au the isomer shift comes out as +6.29 mm/s.", "By Löwdin's projections in the DFT code, Au's d orbitals hold 9.47 electrons, and dxy + dx²−y² − (dxz + dyz)/2 − dz² is 0.00, with z along the axis of Vzz. These counts move charge from anions to cations, so they compare only between sites with like neighbours, and to about 0.03 electron. A positive imbalance makes Vzz more positive, but uneven p orbitals, which aren't counted, often outweigh it.", "The isomer shift is against a source in Pt, from the density at the nucleus by a straight line that is fitted to the measured shifts of 12 sites. It misses those by nearly a fifth of their range, so the shift isn't given as a value."]}, "run_times": {"this_property": ["r²SCAN single point with electric field gradients (12 atoms, 768 k-points): 25 s on 4 vCPUs (AMD EPYC).", "r²SCAN single point with electric field gradients on a coarser k-mesh as a check (12 atoms, 360 k-points): 41 s on 4 vCPUs (Intel Xeon).", "r²SCAN single point (12 atoms, 360 k-points): 39 s on 4 vCPUs (Intel Xeon).", "Together these used 7.0 vCPU-minutes."]}}